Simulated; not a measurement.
{"formula": "BaAgBiS3", "space_group": "P2_1/m", "property": "phonon spectrum", "method": {"name": "harmonic phonons by finite displacements in r²SCAN+rVV10", "program": "The DFT code for the forces and phonopy 4.13 for the interpolation, with our own scripts for the force constants and sums", "known_error": "In our tests of r²SCAN on insulators without moments, the highest optical frequency at Γ, without any longitudinal shift, was typically 1.3% from the measured one (91 crystals) and the entropy at 298 K 1.2% (62), with nine in ten within about 6 and 4%, but one soft polar mode was 30% too low."}, "notes": ["The force constants are from frozen waves at 8 distinct wavevectors, on a superlattice that is at least 8 Å across.", "The LO–TO splitting is from Born charges and ε∞ found by perturbation theory with r²SCAN.", "The optical frequencies at Γ are without the shift of the longitudinal modes.", "On a superlattice under 10 Å across the displacements may be off by 5% or more, since it has few of the long waves on which they rest.", "The sums over the modes are given whether or not the crystal survives to each temperature, and leave out anharmonicity and thermal expansion.", "An instability between the calculated wavevectors could be missed, as could a weak one to a uniform strain.", "The Debye temperature is that of a Debye spectrum with the same mean frequency, and can lie far from the usual one, which rests on the sound waves.", "The dispersion's lines are in the reciprocal axes of the conventional cell, and run from Γ up to the wave that doubles the primitive cell. A point with * is interpolated, which is least sure for the lowest branches, and can make a real mode imaginary. At ζ = 0 the longitudinal modes have their shift for that direction. On a superlattice under 10 Å across, a low mode with * can be off by half or more, as one was in our test of HfVGe.", "Wavevectors q are in the reciprocal axes of the conventional cell.", "The vibrations are calculated without spin–orbit coupling, which can shift them with such heavy atoms.", "The remaining notes are on the crystal's structure and ground state.", "r²SCAN+rVV10 puts Cu's and Ag's filled d levels too high, so such a compound's gap is typically 0.6 to 1.1 eV too narrow, and can close.", "With spin–orbit coupling a gap in r²SCAN+rVV10 is usually too narrow, so it needn't be nearer the real one than the gap without."], "values": {"has_imaginary_modes": false, "highest_frequency_cm-1": 270, "optical_frequencies_at_gamma_cm-1": [38, 38, 40, 46, 52, 61, 62, 72, 76, 80, 96, 96, 99, 110, 118, 118, 127, 143, 159, 168, 174, 194, 196, 202, 211, 211, 212, 217, 225, 233, 251, 253, 266], "highest_longitudinal_frequency_at_gamma_cm-1": 270, "frequencies_at_zone_boundary_cm-1": {"q = (1/2, 0, 1/2)": [20, 28, 40, 45, 50, 56, 64, 65, 66, 67, 69, 71, 87, 95, 96, 98, 98, 108, 124, 125, 133, 155, 170, 183, 200, 201, 212, 215, 216, 222, 224, 228, 250, 255, 265, 268], "q = (0, 0, 1/2)": [23, 31, 31, 35, 40, 47, 49, 55, 65, 65, 72, 74, 79, 90, 95, 98, 110, 111, 115, 144, 168, 169, 169, 183, 192, 202, 208, 212, 212, 216, 227, 227, 252, 256, 260, 265], "q = (1/2, 0, 0)": [31, 34, 34, 38, 39, 48, 59, 60, 65, 70, 70, 70, 81, 90, 95, 97, 110, 111, 126, 132, 161, 167, 170, 180, 200, 201, 209, 213, 214, 217, 218, 232, 240, 257, 264, 264], "q = (0, 1/2, 0)": [37, 37, 42, 42, 60, 60, 62, 62, 69, 69, 79, 79, 87, 87, 100, 100, 120, 120, 130, 130, 161, 161, 178, 178, 199, 199, 212, 212, 219, 219, 225, 225, 245, 245, 252, 252], "q = (0, 1/2, 1/2)": [37, 37, 46, 46, 57, 57, 64, 64, 67, 67, 75, 75, 89, 89, 95, 95, 125, 125, 131, 131, 152, 152, 192, 192, 200, 200, 208, 208, 216, 216, 229, 229, 241, 241, 253, 253], "q = (1/2, 1/2, 0)": [42, 42, 50, 50, 59, 59, 60, 60, 69, 69, 81, 81, 94, 94, 102, 102, 110, 110, 144, 144, 146, 146, 191, 191, 197, 197, 207, 207, 218, 218, 231, 231, 243, 243, 248, 248], "q = (1/2, 1/2, 1/2)": [43, 43, 44, 44, 58, 58, 64, 64, 69, 69, 80, 80, 93, 93, 101, 101, 115, 115, 141, 141, 167, 167, 176, 176, 201, 201, 214, 214, 214, 214, 225, 225, 243, 243, 250, 250]}, "dispersion_cm-1": {"(ζ, 0, 0)": {"ζ = 0": [0, 0, 0, 38, 38, 40, 46, 52, 61, 62, 71, 76, 83, 96, 96, 99, 115, 118, 118, 143, 156, 159, 168, 188, 194, 202, 211, 211, 212, 217, 225, 233, 237, 253, 263, 266], "ζ = 1/4*": [20, 22, 27, 38, 41, 46, 47, 59, 61, 65, 70, 78, 79, 92, 95, 98, 113, 115, 120, 139, 158, 162, 169, 186, 196, 202, 209, 212, 216, 216, 222, 232, 239, 255, 264, 266], "ζ = 1/2": [31, 34, 34, 38, 39, 48, 59, 60, 65, 70, 70, 70, 81, 90, 95, 97, 110, 111, 126, 132, 161, 167, 170, 180, 200, 201, 209, 213, 214, 217, 218, 232, 240, 257, 264, 264]}, "(0, ζ, 0)": {"ζ = 0": [0, 0, 0, 38, 38, 40, 49, 61, 62, 68, 71, 76, 80, 96, 96, 99, 110, 118, 127, 143, 159, 162, 174, 194, 196, 202, 207, 211, 212, 217, 225, 233, 251, 253, 259, 266], "ζ = 1/4*": [34, 37, 39, 43, 44, 56, 64, 66, 74, 79, 81, 84, 89, 91, 95, 97, 102, 110, 139, 161, 168, 170, 183, 191, 192, 199, 199, 211, 215, 216, 225, 227, 234, 244, 249, 260], "ζ = 1/2": [37, 37, 42, 42, 60, 60, 62, 62, 69, 69, 79, 79, 87, 87, 100, 100, 120, 120, 130, 130, 161, 161, 178, 178, 199, 199, 212, 212, 219, 219, 225, 225, 245, 245, 252, 252]}, "(0, 0, ζ)": {"ζ = 0": [0, 0, 0, 38, 39, 40, 46, 52, 61, 62, 71, 76, 82, 96, 96, 99, 110, 118, 118, 143, 159, 168, 168, 180, 194, 202, 211, 211, 212, 217, 225, 233, 251, 253, 263, 266], "ζ = 1/4*": [16, 18, 35, 38, 38, 40, 47, 50, 62, 63, 71, 75, 82, 95, 95, 98, 109, 115, 116, 144, 162, 169, 169, 181, 196, 202, 205, 211, 215, 217, 225, 230, 252, 254, 261, 267], "ζ = 1/2": [23, 31, 31, 35, 40, 47, 49, 55, 65, 65, 72, 74, 79, 90, 95, 98, 110, 111, 115, 144, 168, 169, 169, 183, 192, 202, 208, 212, 212, 216, 227, 227, 252, 256, 260, 265]}}, "density_of_states": {"bin_width_cm-1": 20, "percent_of_modes": [0, 5, 12, 14, 12, 6, 2, 5, 5, 8, 13, 7, 8, 1]}, "mean_frequency_cm-1": 137, "mean_frequency_by_element_cm-1": {"Ag": 80, "Ba": 84, "Bi": 74, "S": 195}, "debye_temperature_of_the_mean_frequency_K": 264, "widest_gap_cm-1": 0, "zero_point_energy_meV_per_atom": 25.5, "vibrational_free_energy_meV_per_atom": {"50 K": 24, "100 K": 18, "200 K": -7, "298 K": -44, "600 K": -199, "1000 K": -464}, "vibrational_entropy_J_per_K_mol_atoms": {"50 K": 6.9, "100 K": 16.7, "200 K": 30.9, "298 K": 40.2, "600 K": 57.2, "1000 K": 69.8}, "isochoric_heat_capacity_J_per_K_mol_atoms": {"50 K": 10.3, "100 K": 17.8, "200 K": 22.6, "298 K": 23.8, "600 K": 24.7, "1000 K": 24.8}, "isochoric_specific_heat_at_298_K_J_per_g_K": 0.26, "mean_on_site_force_constant_N_per_m": {"Ag": 54, "Ba": 65, "Bi": 89, "S": 77}, "rms_displacement_along_one_axis_at_298_K_Å": {"Ag": 0.146, "Ba": 0.111, "Bi": 0.114, "S": 0.109}, "rms_displacement_along_one_axis_at_0_K_Å": {"Ag": 0.05, "Ba": 0.041, "Bi": 0.037, "S": 0.056}, "rms_displacement_by_axis_at_298_K_Å": {"Ag": {"a": 0.164, "b": 0.142, "c": 0.123}, "Ba": {"a": 0.118, "b": 0.093, "c": 0.111}, "Bi": {"a": 0.117, "b": 0.109, "c": 0.12}, "S": {"a": 0.114, "b": 0.103, "c": 0.107}}}, "structure": {"cell": {"a": 8.448, "b": 4.158, "c": 9.164, "beta": 105.39}, "sites": [["Ag", "2e", 0.0899, 0.25, 0.0905], ["Ba", "2e", 0.2024, 0.25, 0.7476], ["Bi", "2e", 0.6761, 0.25, 0.6563], ["S", "2e", 0.103, 0.25, 0.3761], ["S", "2e", 0.554, 0.25, 0.3436], ["S", "2e", 0.7582, 0.25, 0.9818]], "relaxed_in": "r²SCAN+rVV10", "starting_structure": "a calculated one from the Alexandria database"}, "ground_state": {"method": "r²SCAN+rVV10", "program": "dft", "energy_above_hull_meV_per_atom": 22, "magnetic_order": "none"}, "notes_on_the_results": {"notes": ["The zone's boundary is listed only where a wave doubles the cell. The softest mode there has 49% of its kinetic energy on Ag, 33% on Bi and 14% on S. Ag moves furthest.", "The spectrum has no gap wider than 6 cm⁻¹."]}, "run_times": {"this_property": ["r²SCAN+rVV10 single point (12 atoms, 96 k-points): 22 s on 4 vCPUs (AMD EPYC).", "r²SCAN+rVV10 single point, 96 runs: from 7 s (12 atoms, 96 k-points) to 33 s (24 atoms, 48 k-points) on 16 vCPUs, summing to 35 min.", "r²SCAN DFPT permittivity and Born charges with their ground state (12 atoms, 72 k-points, further k-points of its own for the field's response): 42 s on 16 vCPUs (AMD EPYC).", "phonopy, phonon spectrum and thermal properties from given force constants (12 atoms): 2 s on 4 vCPUs (AMD EPYC).", "phonopy, phonon density of states from given force constants (12 atoms): 2 s on 4 vCPUs (AMD EPYC).", "phonopy, phonon dispersion from given force constants (12 atoms): 1 s on 4 vCPUs (AMD EPYC).", "Together these used 9.5 vCPU-hours."]}}